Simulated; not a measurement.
{"formula": "RbKS", "space_group": "Pnma", "property": "point defect", "of": {"defect": "S vacancy"}, "method": {"name": "DD-RSH-CAM supercell at one k-point, with the atoms held where r²SCAN+rVV10 left them after a search in PBEsol, and corrected for its size", "program": "VASP 6.6.1, with our DFT code for the band gap and the permittivities, and pydefect 0.10.1 for the correction", "known_error": "Seven anion vacancies' levels were 0.2 eV from measured ones on average."}, "notes": ["Charges from +2 to 0 were calculated, in a supercell of 48 atoms whose images lie 12.4 Å apart. There, at one mean-value k-point, away from Γ, VASP relaxed six defect structures with PBEsol, and then, with r²SCAN+rVV10, the best at each charge that the defect held. A relaxation stops, often at its first step in the second functional, once it is predicted to gain under 4 meV more in the first or 8 meV in the second, and that gain is counted. One that runs out of steps may have up to 50 meV left. The size correction (after Kumagai and Oba) uses a static permittivity of 7.3 to 8.0 by axis.", "The remaining notes are on the crystal's structure and ground state.", "The gap in r²SCAN+rVV10 is typically 20 to 30% too narrow, by our tests."], "caution": "Some of these results are doubtful; see the notes after them.", "structure": {"cell": {"a": 8.135, "b": 4.977, "c": 9.38}, "sites": [["Rb", "4c", 0.0209, 0.25, 0.1821], ["K", "4c", 0.1502, 0.25, 0.576], ["S", "4c", 0.2635, 0.25, 0.8923]], "relaxed_in": "r²SCAN+rVV10", "starting_structure": "a calculated one from the Materials Project"}, "values": {"host_band_gap_eV": 4.72, "stable_charges": [2, 1, 0], "further_charges_may_be_stable": true, "transition_levels": [{"charges": "+2/+1", "above_valence_band_eV": 2.02, "below_conduction_band_eV": 2.7}, {"charges": "+1/0", "above_valence_band_eV": 3.4, "below_conduction_band_eV": 1.32}]}, "ground_state": {"method": "r²SCAN+rVV10", "program": "our DFT code", "energy_above_hull_meV_per_atom": 0, "magnetic_order": "none"}, "notes_on_the_results": {"notes": ["VASP then ran DD-RSH-CAM on three of the defect's structures and on the perfect cell, with the atoms held. Those are the states that were stable in r²SCAN or might become so, and the hybrid hasn't tested any other charge. The valence-band top is the perfect cell's highest level, moved by r²SCAN's step from its k-point to the true top, and the gap of 4.7 eV is DD-RSH-CAM's by our DFT code. DD-RSH-CAM's share of exact exchange falls from 100% at short range to 31% at long range, which is the inverse of the crystal's electronic permittivity, and is half way between at 0.4 Å.", "As the Fermi level rises through the gap, the defect's charge goes from +2 to +1, then 0. (+2/+1) lies 2.02 eV above the valence-band top and 2.70 eV below the conduction-band bottom. (+1/0) lies 3.40 eV above the valence-band top and 1.32 eV below the conduction-band bottom. No negative state was found to be stable in the gap.", "Counting from the valence-band top, the study from r²SCAN+rVV10's energies, in HSE06's gap of 3.4 eV, has (+2/+1) at 1.13 eV; (+1/0) at 2.60 eV. That puts (+2/+1) 2.28 eV and (+1/0) 0.81 eV below HSE06's conduction-band bottom.", "At a charge of +2, its 4 nearest K (at first 3.11 to 3.16 Å away) move by 0.1 to 0.5 Å outwards, and its 5 nearest Rb (at first 3.36 to 3.63 Å away) move about 0.3 Å outwards. At a charge of +1, with one unpaired electron and 71% of the atoms' spin on four K and three Rb, its 4 nearest K (at first 3.11 to 3.16 Å away) move by up to 0.3 Å outwards and 0.1 Å inwards, and its 5 nearest Rb (at first 3.36 to 3.63 Å away) move about 0.2 Å outwards. At a charge of 0, its 4 nearest K (at first 3.11 to 3.16 Å away) move by under 0.05 Å on average, and its 5 nearest Rb (at first 3.36 to 3.63 Å away) move about 0.15 Å outwards.", "No run was made at a negative charge, since the search stops where PBEsol shows no level of the defect's own for more electrons, so such a state isn't ruled out.", "The remaining notes are on the crystal's structure and ground state.", "Learned potentials relaxed some other structures of this formula and put them higher, and DFT didn't calculate them, so one may still be lower."]}, "run_times": {"this_property": ["Our DFT code, r²SCAN DFPT permittivity and Born charges with their ground state (12 atoms, 54 k-points, further k-points of its own for the field's response): 13 s on 16 vCPUs (AMD EPYC).", "Our DFT code, RPA@r²SCAN dielectric matrix at one q-point with its ground state (12 atoms, 2 k-points, 1,584 empty bands, 150 eV screening cutoff): 61 s on 16 vCPUs (Intel Xeon).", "Our DFT code, DD-RSH-CAM single point (12 atoms, 45 k-points): 78 s on 16 vCPUs (AMD EPYC).", "Our DFT code, r²SCAN single point, 2 runs (12 atoms): 12 s (24 k-points) and 26 s (108 k-points) on 4 vCPUs (AMD EPYC).", "Our DFT code, r²SCAN single point with band energies (12 atoms, 24 k-points, bands at 54 k-points): 8 s on 16 vCPUs (AMD EPYC).", "Our DFT code, r²SCAN single point with band energies (12 atoms, 24 k-points, bands at 4 k-points): 13 s on 4 vCPUs (AMD EPYC).", "Our DFT code, HSE06 single point (12 atoms, 45 k-points): 69 s on 16 vCPUs (AMD EPYC).", "Our DFT code, r²SCAN single point with band energies (12 atoms, 54 k-points, bands at 4 k-points): 10 s on 4 vCPUs (AMD EPYC).", "Our DFT code, r²SCAN DFPT Γ-point phonons, permittivity and Born charges with their ground state (12 atoms, 54 k-points, further k-points of its own for the field's response): 37 s on 16 vCPUs (AMD EPYC).", "pydefect, finite-size charge corrections, 8 runs: 2 s each on 4 vCPUs (AMD EPYC), summing to 16 s.", "Its runs, timed or not, include those on the perfect crystal, and the semilocal search for the defect's structures."]}}